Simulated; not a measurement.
{"formula": "K2Zn(H2P2O7)2·2H2O", "space_group": "P-1", "property": "Seebeck coefficient against doping and temperature", "of": {"carriers": "electrons"}, "method": {"name": "Boltzmann equation at a constant relaxation time, on HSE06's bands with spin–orbit coupling, as our own script fitted them to its levels and r²SCAN's", "program": "The DFT code and BoltzTraP2 26.3.1", "known_error": "In our only tests with gaps over 1 eV in r²SCAN, on three oxides and TiCoSb, whose gaps reach 2.2 eV, it fell short of all 14 measured coefficients, typically by a third."}, "notes": ["BoltzTraP2 interpolated the bands from 185 k-points that symmetry leaves distinct, and misses further points near the edges by about 4 meV.", "Each mass is that of one parabolic band with as many electrons and the same conductivity or Seebeck coefficient.", "The values without an axis are for grains of all orientations side by side. In so low a symmetry the axes are the conductivity's principal ones, which are found anew at each doping and temperature.", "While one sign of carrier conducts, the coefficient depends on how the relaxation time changes with energy, and not on its length. The second set of values has scattering in proportion to the density of states, which in doped crystals missed measurements by more, nearly always falling short, and sometimes had the wrong sign.", "The highest power factor is sought among the dopings of 10¹⁷ to 10²¹ per cm³ that give the coefficient the carriers' own sign, and leave the Fermi level within 0.5 eV of the gap.", "Doping only moves the Fermi level in the static crystal's bands, which is crude at 10²¹ per cm³. Phonon drag and polarons are left out, and whether the crystal can be so doped or so heated isn't calculated.", "The remaining notes are on the crystal's structure and ground state.", "The gap in r²SCAN is typically 20 to 30% too narrow, by our tests."], "caution": "Some of these results are doubtful; see the notes after them.", "structure": {"cell": {"a": 6.835, "b": 7.364, "c": 7.549, "alpha": 80.39, "beta": 72.46, "gamma": 82.96}, "sites": [["K", "2i", 0.3898, 0.7611, 0.2008], ["Zn", "1a", 0, 0, 0], ["H", "2i", 0.113, 0.3133, 0.7837], ["H", "2i", 0.1278, 0.1747, 0.642], ["H", "2i", 0.2508, 0.4529, 0.0315], ["H", "2i", 0.4477, 0.2259, 0.4266], ["P", "2i", 0.179, 0.2232, 0.2539], ["P", "2i", 0.2502, 0.6873, 0.7409], ["O", "2i", 0.0487, 0.2084, 0.7657], ["O", "2i", 0.0626, 0.7345, 0.6484], ["O", "2i", 0.2079, 0.1046, 0.1027], ["O", "2i", 0.2432, 0.8242, 0.8697], ["O", "2i", 0.2417, 0.488, 0.8317], ["O", "2i", 0.2661, 0.1433, 0.413], ["O", "2i", 0.2671, 0.4153, 0.1639], ["O", "2i", 0.4343, 0.7099, 0.5591]], "relaxed_in": "r²SCAN", "starting_structure": "a measured one from the Crystallography Open Database"}, "values": {"net_doping_per_cm3": [1e+18, 1e+19, 1e+20, 1e+21], "seebeck_coefficient_microvolt_per_K": {"300 K": [-407, -216, -70, null], "600 K": [-497, -302, -127, null], "900 K": [-551, -354, -169, null]}, "seebeck_coefficient_with_scattering_by_density_of_states_microvolt_per_K": {"300 K": [-357, -173, -47, null], "600 K": [-449, -256, -92, null], "900 K": [-502, -306, -128, null]}, "seebeck_coefficient_by_axis_microvolt_per_K": {"best conducting": {"300 K": [-407, -216, -70, null], "600 K": [-498, -302, -127, null], "900 K": [-551, -354, -169, null]}, "second": {"300 K": [-406, -216, -70, null], "600 K": [-497, -302, -127, null], "900 K": [-551, -354, -170, null]}, "third": {"300 K": [-406, -216, -70, null], "600 K": [-497, -302, -127, null], "900 K": [-550, -354, -169, null]}}, "conductivity_over_relaxation_time_1e18_per_ohm_m_s": {"300 K": [0.054, 0.54, 5.3, null], "600 K": [0.053, 0.53, 5.2, null], "900 K": [0.052, 0.52, 5.1, null]}, "conductivity_over_relaxation_time_by_axis_1e18_per_ohm_m_s": {"best conducting": {"300 K": [0.057, 0.56, 5.5, null], "600 K": [0.056, 0.56, 5.4, null], "900 K": [0.055, 0.55, 5.4, null]}, "second": {"300 K": [0.055, 0.54, 5.3, null], "600 K": [0.053, 0.53, 5.2, null], "900 K": [0.052, 0.52, 5.1, null]}, "third": {"300 K": [0.052, 0.52, 5.0, null], "600 K": [0.051, 0.51, 5.0, null], "900 K": [0.05, 0.5, 4.9, null]}}, "fermi_level_above_the_conduction_band_bottom_eV": {"300 K": [-0.06, 0.01, 0.15, null], "600 K": [-0.17, -0.04, 0.13, null], "900 K": [-0.3, -0.12, 0.11, null]}, "conductivity_mass_in_electron_masses": {"300 K": [0.52, 0.52, 0.53, null], "600 K": [0.53, 0.53, 0.54, null], "900 K": [0.54, 0.54, 0.55, null]}, "seebeck_mass_in_electron_masses": {"300 K": [0.51, 0.51, 0.52, null], "600 K": [0.52, 0.52, 0.52, null], "900 K": [0.52, 0.52, 0.52, null]}, "highest_power_factor_over_relaxation_time_1e10_W_per_m_K2_s": {"300 K": 3.0, "600 K": 8.4, "900 K": 15}, "doping_at_that_power_factor_per_cm3": {"300 K": 3e+19, "600 K": 9e+19, "900 K": 2e+20}, "seebeck_coefficient_at_that_power_factor_microvolt_per_K": {"300 K": -130, "600 K": -132, "900 K": -132}, "gap_of_these_bands_eV": 7.13}, "ground_state": {"method": "r²SCAN", "program": "dft", "energy_above_hull_meV_per_atom": 0, "magnetic_order": "none"}, "notes_on_the_results": {"notes": ["The bands are r²SCAN's, corrected by a fit to HSE06's own levels at 49 k-points. Near the edges the fit misses a point that is left out of it by about 17 meV, on average.", "The bands have a gap of 7.13 eV, against a gap of 5.86 eV in r²SCAN with spin–orbit coupling.", "Within 0.3 eV of their bottom, the conduction bands have minima at Γ (one valley). Near the valence band's top the fit misses one of HSE06's own levels by 37 meV.", "A null Seebeck coefficient at one doping is where the Fermi level would lie over 0.5 eV beyond the gap, which wasn't calculated."]}, "run_times": {"this_property": ["r²SCAN+SOC single point with band energies, 6 runs (31 atoms, 36 k-points): from 23 s (bands at 12 k-points) to 78 s (bands at 99 k-points) on 16 vCPUs (AMD EPYC), summing to 4.4 min.", "Gaussian-process model of a hybrid's correction to the bands, 4 runs: 2 to 3 s each on 4 vCPUs (AMD EPYC), summing to 9 s.", "HSE06+SOC single point with band energies, 3 runs (31 atoms, 12 k-points, light settings): from 81 s (bands at 12 k-points) to 1.9 min (bands at 18 k-points) on 32 vCPUs (AMD EPYC), summing to 4.7 min.", "BoltzTraP2, band interpolation and Boltzmann transport (31 atoms, 14 bands, 185 irreducible k-points): 8 s on 4 vCPUs (AMD EPYC).", "BoltzTraP2, band interpolation and search for valleys (31 atoms, 14 bands, 185 irreducible k-points): 4 s on 4 vCPUs (AMD EPYC).", "Together these used 3.7 vCPU-hours."]}}